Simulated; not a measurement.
{"formula": "K4Mn2O7", "space_group": "C2/m", "property": "relaxed structure and formation energy", "method": {"name": "r²SCAN+U (U = 1.7 eV on Mn)", "program": "dft", "known_error": "On oxides and halides with a U in our tests, it missed measured formation enthalpies by 0.03 eV per atom and volumes by 1% on average. Its competing phases and elements may have used any of our builds. Put on one zero, their energies agreed within 0.13 meV per atom in nine of ten, but about one magnetic run in fifty ended in another state."}, "notes": ["A learned potential took the relaxation's first steps, and DFT finished it. No distortion of lower symmetry was looked for, except any that an order of spins or orbitals brings, so the crystal may be unstable against one.", "The hull is built from a list of measured and predicted phases of these elements, in the same method. Most of those were relaxed by a learned potential and then loosely by DFT, which in a few left the potential's cell as it was.", "The energies of the metals with a U, and of O₂, F₂ and Cl₂, each have a shift that is fitted to measured formation enthalpies.", "A label such as K1 counts that element's sites, in the structure's order.", "The formation energy is relative to bcc K, Mn's fitted energy and O₂'s fitted energy.", "Our list of phases has no other structure of this formula, so none was compared.", "In our tests on oxides, the gap in r²SCAN with a U missed measured ones by 0.5 eV on average, and was about as often too wide as too narrow.", "r²SCAN+U can choose the wrong magnetic order, or give one to a crystal that really has none."], "caution": "Some of these results are doubtful; see the notes after them.", "structure": {"cell": {"a": 10.228, "b": 6.166, "c": 7.124, "beta": 103.01}, "sites": [["K", "2a", 0, 0, 0], ["K", "2c", 0, 0, 0.5], ["K", "4i", 0.3257, 0, 0.2947], ["Mn", "4i", 0.3635, 0, 0.7985], ["O", "2b", 0, 0.5, 0], ["O", "4i", 0.2169, 0, 0.8613], ["O", "8j", 0.1146, 0.2779, 0.324]], "relaxed_in": "r²SCAN+U (U = 1.7 eV on Mn)", "before_relaxation": {"source": "a guess, made by putting other elements into another crystal's structure, and relaxing or resizing it with learned potentials", "space_group": "C2/m", "cell": {"a": 10.215, "b": 6.161, "c": 7.128, "beta": 102.17}, "sites": [["K", "2a", 0, 0, 0], ["K", "2c", 0, 0, 0.5], ["K", "4i", 0.325, 0, 0.2932], ["Mn", "4i", 0.3641, 0, 0.8011], ["O", "2b", 0, 0.5, 0], ["O", "4i", 0.2165, 0, 0.8634], ["O", "8j", 0.1141, 0.2774, 0.3222]]}}, "values": {"formation_energy_eV_per_atom": -1.758, "energy_above_hull_meV_per_atom": 39, "band_gap_eV": 1.68, "gap_is_direct": true, "least_direct_gap_eV": 1.68, "density_g_per_cm3": 2.87, "volume_Å3_per_atom": 16.84, "magnetic_order": "antiferromagnetic", "kind_of_order_is_decided_in_this_method": true, "net_moment_μB_per_formula_unit": 0.0, "dimensions_of_bonding": 3, "is_polar": false, "nearest_neighbours_Å": {"Mn–O": 1.66, "K–O": 2.56}, "neighbours": {"K1": "8 O (2 at 2.62, 4 at 2.90 and 2 at 3.08 Å) [distorted KO₈ hexagonal bipyramid]", "K2": "6 O (4 at 2.56 and 2 at 3.00 Å) [KO₆ octahedron, uneven bonds, angles 84 to 96°]", "K3": "10 O at 2.80 to 3.27 Å", "Mn": "4 O (1 at 1.66, 2 at 1.67 and 1 at 1.76 Å) [MnO₄ tetrahedron, angles 105 to 112°]", "O1": "2 Mn at 1.76 Å (180° apart) and 4 K (2 at 3.04 and 2 at 3.08 Å)", "O2": "1 Mn at 1.66 Å and 5 K (1 at 2.62 and 4 at 3.00 to 3.27 Å)", "O3": "1 Mn at 1.67 Å and 5 K at 2.56 to 3.22 Å"}, "shortest_distances_of_other_pairs_Å": {"K–Mn": 3.39, "K–K": 3.52, "Mn–Mn": 3.53}, "lowest_mixture_of_other_formulas": [{"formula": "K3MnO4", "space_group": "Pnma", "share_of_atoms": 0.492, "formation_energy_eV_per_atom": -1.818, "structure_is_by_analogy": true}, {"formula": "K2MnO4", "space_group": "Pnma", "share_of_atoms": 0.323, "formation_energy_eV_per_atom": -1.686, "structure_is_from": "the Materials Project"}, {"formula": "K2Mn3O7", "space_group": "P-1", "share_of_atoms": 0.185, "formation_energy_eV_per_atom": -1.939, "structure_is_by_analogy": true}], "energy_above_that_mixture_meV_per_atom": 39}, "notes_on_the_results": {"notes": ["Through its 4 O, Mn shares a corner with 1 Mn (Mn–O–Mn 180°). That count leaves out K.", "The relaxed crystal is itself among the listed phases, one built by analogy with a form of K₄V₂O₇.", "Occupations of the d shells' natural orbitals, out of 1 for each spin, with U = 1.7 eV on Mn: Mn, majority 0.99 × 2, 0.51, 0.50, 0.42 and minority 0.41 × 2, 0.35, 0.28 × 2.", "The electrons with a U may settle in several states, and this is the lowest that a search found in this cell.", "The band gap is direct, at the zone-boundary point k = (1, 0, 0). Here k is in the reciprocal axes of the conventional cell."]}, "run_times": {"relaxation_and_ground_state": ["The learned potential PET-OMat, first guess at the structure, which DFT may not use (13 atoms): 12 s on 4 vCPUs (AMD EPYC).", "r²SCAN+U single point, 14 runs: from 10 s (13 atoms, 30 k-points, light settings) to 23 s (26 atoms, 18 k-points, spin-polarised, light settings) on 4 vCPUs (Intel Xeon), summing to 4.3 min.", "r²SCAN+U single point, 8 runs (spin-polarised): from 5 s (26 atoms, 25 k-points, light settings) to 28 s (13 atoms, 192 k-points) on 16 vCPUs, summing to 98 s.", "r²SCAN+U search for the lowest filling of the orbitals, 2 runs (13 atoms, 16 k-points, spin-polarised, light settings): 18 to 43 s each on 4 vCPUs (Intel Xeon).", "r²SCAN+U relaxation, 2 runs (13 atoms, 48 k-points, spin-polarised): 10 s (6 steps) and 27 s (5 steps) on 16 vCPUs.", "r²SCAN+U single point with band energies, 3 runs (13 atoms, 192 k-points, spin-polarised): from 34 s (bands at 11 k-points) to 41 s (bands at 106 k-points) on 16 vCPUs (Intel Xeon), summing to 1.9 min.", "Together these used 88 vCPU-minutes."]}}